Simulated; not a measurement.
{"formula": "Y3PdZn2", "space_group": "P4/mmm", "property": "relaxed structure and formation energy", "method": {"name": "r²SCAN", "program": "dft", "known_error": "On alloys and other crystals with few anions or none in our tests, it missed measured formation enthalpies by 0.05 eV per atom and volumes by 1.5% on average. Its competing phases and elements may have used any of our builds. Put on one zero, their energies agreed within 0.13 meV per atom in nine of ten, but about one magnetic run in fifty ended in another state."}, "notes": ["A learned potential took the relaxation's first steps, and DFT finished it. No distortion of lower symmetry was looked for, except any that an order of spins or orbitals brings, so the crystal may be unstable against one.", "The hull is built from a list of measured and predicted phases of these elements, in the same method. Most of those were relaxed by a learned potential and then loosely by DFT, which in a few left the potential's cell as it was.", "In our tests the cohesive energies of 22 transition metals missed by 0.4 eV per atom on average, and a compound carries its elements' errors in proportion.", "The states at the Fermi level are averaged over about 0.1 eV.", "A label such as Y1 counts that element's sites, in the structure's order.", "The formation energy is relative to hcp Y (ferromagnetic in r²SCAN, unlike the real metal; the moments lower that metal by about 40 meV per Y atom), fcc Pd (ferromagnetic in r²SCAN, unlike the real metal; the moments lower that metal by about 10 meV per Pd atom) and hcp Zn.", "Our list of phases has no other structure of this formula, so none was compared."], "structure": {"cell": {"a": 3.548, "c": 10.559}, "sites": [["Y", "1a", 0, 0, 0], ["Y", "2g", 0, 0, 0.338], ["Pd", "1d", 0.5, 0.5, 0.5], ["Zn", "2h", 0.5, 0.5, 0.1652]], "relaxed_in": "r²SCAN", "before_relaxation": {"source": "a calculated one from the Alexandria database", "space_group": "P4/mmm", "cell": {"a": 3.578, "c": 10.538}, "sites": [["Y", "1a", 0, 0, 0], ["Y", "2g", 0, 0, 0.3374], ["Pd", "1d", 0.5, 0.5, 0.5], ["Zn", "2h", 0.5, 0.5, 0.1652]]}}, "values": {"formation_energy_eV_per_atom": -0.562, "energy_above_hull_meV_per_atom": 2, "cohesive_energy_eV_per_atom": 3.8, "band_gap_eV": 0.0, "states_at_fermi_level_per_eV_per_atom": 0.62, "unenhanced_sommerfeld_coefficient_mJ_per_K2_per_mol_of_atoms": 1.46, "density_g_per_cm3": 6.3, "volume_Å3_per_atom": 22.15, "magnetic_order": "none", "dimensions_of_bonding": 3, "is_polar": false, "nearest_neighbours_Å": {"Y–Pd": 3.04, "Y–Zn": 3.06}, "neighbours": {"Y1": "8 Zn at 3.06 Å and 6 Y (4 at 3.55 and 2 at 3.57 Å)", "Y2": "4 Pd at 3.04 Å, 4 Zn at 3.10 Å and 6 Y (1 at 3.42, 4 at 3.55 and 1 at 3.57 Å)", "Pd": "8 Y at 3.04 Å, 2 Zn at 3.54 Å and 4 Pd at 3.55 Å", "Zn": "8 Y (4 at 3.06 and 4 at 3.10 Å)"}, "shortest_distances_of_other_pairs_Å": {"Zn–Zn": 3.49}, "lowest_mixture_of_other_formulas": [{"formula": "YZn", "space_group": "Pm-3m", "share_of_atoms": 0.667, "formation_energy_eV_per_atom": -0.386}, {"formula": "YPd", "space_group": "Cmcm", "share_of_atoms": 0.333, "formation_energy_eV_per_atom": -0.921, "structure_is_from": "the Materials Project"}], "energy_above_that_mixture_meV_per_atom": 2}, "notes_on_the_results": {"notes": ["The relaxed crystal is itself among the listed phases, one from Alexandria.", "No lower state came from starting with parallel or opposed spins."]}, "run_times": {"relaxation_and_ground_state": ["The learned potential PET-MAD, first guess at the structure, which DFT may not use (6 atoms): 12 s on 4 vCPUs (AMD EPYC).", "r²SCAN single point, 10 runs: from 6 s (6 atoms, 256 k-points, spin-polarised, light settings) to 29 s (12 atoms, 128 k-points, spin-polarised, light settings) on 4 vCPUs (AMD EPYC), summing to 2.6 min.", "r²SCAN relaxation (6 atoms, 288 k-points, 4 steps): 16 s on 4 vCPUs (AMD EPYC).", "r²SCAN single point with band energies (6 atoms, 324 k-points, bands at 164 k-points): 15 s on 4 vCPUs (AMD EPYC).", "Together these used 13 vCPU-minutes."]}}